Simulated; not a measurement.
{"formula": "NbPt6Sn", "space_group": "P4/mmm", "property": "orbital make-up of the electronic states", "method": {"name": "r²SCAN, with Löwdin's projections of the states", "program": "our DFT code", "known_error": "In our tests on 61 crystals, our DFT code and VASP agreed within 0.05 eV on a centre and 1 point on a share nine times in ten, but another choice of orbitals often changes a share by 10 to 60% of itself, and typically moves a centre by 0.1 eV, or by 0.3 for an early metal's d and 0.7 for a metal's p."}, "notes": ["Our DFT code projects the states on free atoms' orbitals, made orthogonal by Löwdin's method, and our own script averages over energy, so counts and shares are approximate.", "A shell's centre is the mean energy of the middle 80% of its filled states, over all its element's atoms, and its marks are the means around their 10% and 90% points. Its count includes its share of the bonds, so a formally empty shell has one too.", "Energies are from the Fermi level, and states are counted down to −12 eV, or −17 for Nb 4d, Sn 5s and Sn 5p. A shell may have gaps between its marks, so its centre is a mean and needn't be a level. Weight in a distant band can pull a mark far out, and the centre too.", "Densities of states are of both spins, and are converged to about 5%, except beside narrow peaks and in dips. Those at the Fermi level are averaged over about 0.1 eV, so beside a steep edge they take in its tail.", "The rest of the states lies in shells that aren't named, such as most elements' outer s, or in no orbital, as between the atoms. Most metals' empty p shells aren't projected on, so their neighbours' counts and shares take in part of that weight.", "These states are calculated without spin–orbit coupling, which would split Pt 5d and Sn 5p."], "values": {"filled_shells": {"Nb 4d": {"electrons_per_atom": 4.0, "centre_eV": -4.37, "lower_mark_eV": -7.1, "upper_mark_eV": -1.3}, "Pt 5d": {"electrons_per_atom": 9.0, "centre_eV": -4.07, "lower_mark_eV": -6.5, "upper_mark_eV": -1.6}, "Sn 5s": {"electrons_per_atom": 1.4, "centre_eV": -8.76, "lower_mark_eV": -11.1, "upper_mark_eV": -2.4}, "Sn 5p": {"electrons_per_atom": 2.6, "centre_eV": -5.35, "lower_mark_eV": -8.1, "upper_mark_eV": -1.3}}, "states_at_the_fermi_level_per_eV_per_atom": 0.61, "mean_states_per_eV_per_atom_in_ranges_from_the_fermi_level": {"−1.5 to 0 eV": 0.47, "−0.3 to 0 eV": 0.35, "0 to 0.3 eV": 0.82, "0 to 1.5 eV": 0.81}, "shares_at_the_fermi_level_percent": {"Pt 5d": 47, "Nb 4d": 34, "Sn 5p": 13, "Sn 5s": 1, "the rest": 6}, "states_at_the_fermi_level_per_eV_per_atom_of_its_element": {"Nb 4d": 1.65, "Pt 5d": 0.38, "Sn 5s": 0.032, "Sn 5p": 0.63}}, "structure": {"cell": {"a": 3.993, "c": 8.05}, "sites": [["Nb", "1a", 0, 0, 0], ["Pt", "1c", 0.5, 0.5, 0], ["Pt", "1d", 0.5, 0.5, 0.5], ["Pt", "4i", 0, 0.5, 0.2383], ["Sn", "1b", 0, 0, 0.5]], "relaxed_in": "r²SCAN", "starting_structure": "a calculated one from the Alexandria database"}, "ground_state": {"method": "r²SCAN", "program": "our DFT code", "energy_above_hull_meV_per_atom": 35, "magnetic_order": "none"}, "notes_on_the_results": {"notes": ["Within 1.5 eV of the Fermi level the density of states, per eV and atom and averaged over about 0.1 eV, is highest (1.28) at +0.90 eV. It stays above half of that from +0.03 to +1.18 eV. Within 1.5 eV of the Fermi level it is lowest (0.26) at −0.25 eV."]}, "run_times": {"this_property": ["Our DFT code, r²SCAN single point with density of states (8 atoms, 405 k-points, 2,312-point k-mesh for the density of states): 14 s on 16 vCPUs (AMD EPYC)."]}}